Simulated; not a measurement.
{"formula": "C11H17NO2", "space_group": "P2_1", "property": "Bader charges", "method": {"name": "r²SCAN+rVV10, with Bader's analysis of the density", "program": "our DFT code", "known_error": "In our tests on over 100 crystals, our DFT code's and VASP's mean charges of an element differed by 0.01 e in the median, and by about 0.3 e at most, in perchlorates, where our DFT code's match a calculation with all the electrons."}, "notes": ["Sites are numbered by element in the order of the structure's list, and are given only where an element's atoms differ by 0.05 e or more.", "A Bader charge is not an oxidation state: in a salt it's usually smaller, and in an alloy it also counts how the atoms share the space.", "Our own script averages the atoms' charges, and gives any maximum of the density on a bond between two like atoms of a non-metal or metalloid to those atoms.", "The remaining notes are on the crystal's structure and ground state.", "In a crystal of molecules, the gap in r²SCAN+rVV10 was typically 35 to 45% narrower than by G₀W₀ in our tests."], "values": {"mean_charges_e": {"C": 0.1, "H": 0.14, "O": -1.2, "N": -1.14}, "charges_of_unlike_sites_e": {"C1": 0.0, "C2": 0.53, "C3": -0.05, "C4": 0.51, "C5": -0.06, "C6": -0.05, "C7": -0.05, "C8": 0.35, "C9": -0.03, "C10": -0.05, "C11": 0.02, "H1": 0.03, "H2": 0.01, "H3": 0.02, "H4": 0.05, "H5": 0.05, "H6": 0.61, "H7": 0.01, "H8": 0.06, "H9": 0.01, "H10": 0.04, "H11": 0.04, "H12": 0.41, "H13": 0.4, "H14": 0.62, "H15": 0.02, "H16": 0.06, "H17": 0.0}, "mean_basin_volumes_Å3": {"C": 9.2, "H": 5.5, "O": 15.4, "N": 14.5}}, "structure": {"cell": {"a": 7.904, "b": 5.297, "c": 12.009, "beta": 94.8}, "sites": [["C", "2a", -0.0035, 0, 0.3888], ["C", "2a", 0.1088, 0.868, 0.3097], ["C", "2a", 0.1376, 0.6731, 0.957], ["C", "2a", 0.1867, 0.4171, 0.6313], ["C", "2a", 0.173, 0.8694, 0.8854], ["C", "2a", 0.2108, 0.6694, 0.0663], ["C", "2a", 0.2824, 0.0615, 0.9246], ["C", "2a", 0.2816, 0.9988, 0.306], ["C", "2a", 0.3192, 0.8627, 0.1066], ["C", "2a", 0.3546, 0.0582, 0.0342], ["C", "2a", 0.3941, 0.8664, 0.2257], ["H", "2a", 0.0042, 0.2045, 0.3769], ["H", "2a", 0.0434, 0.9595, 0.4754], ["H", "2a", 0.0458, 0.8737, 0.225], ["H", "2a", 0.0512, 0.5226, 0.9292], ["H", "2a", 0.1131, 0.8763, 0.8007], ["H", "2a", 0.1782, 0.586, 0.4113], ["H", "2a", 0.1948, 0.2099, 0.6321], ["H", "2a", 0.182, 0.5159, 0.1214], ["H", "2a", 0.2376, 0.4854, 0.7134], ["H", "2a", 0.2568, 0.1917, 0.276], ["H", "2a", 0.311, 0.2161, 0.8702], ["H", "2a", 0.3344, 0.1742, 0.4577], ["H", "2a", 0.3485, 0.8678, 0.4656], ["H", "2a", 0.4095, 0.516, 0.5699], ["H", "2a", 0.4207, 0.6741, 0.2559], ["H", "2a", 0.4404, 0.2088, 0.0634], ["H", "2a", 0.4859, 0.4694, 0.77], ["O", "2a", 0.1268, 0.6059, 0.3349], ["O", "2a", 0.2832, 0.5182, 0.5463], ["N", "2a", 0.3754, 0.019, 0.4176]], "relaxed_in": "r²SCAN+rVV10", "starting_structure": "a measured one from the Crystallography Open Database"}, "ground_state": {"method": "r²SCAN+rVV10", "program": "our DFT code", "energy_above_hull_meV_per_atom": 129, "magnetic_order": "none"}, "notes_on_the_results": {"notes": ["The basins leave out 4% of the cell, where the density is under 0.001 electrons per bohr³."]}, "run_times": {"this_property": ["Our DFT code, r²SCAN+rVV10 single point with Bader charges (62 atoms, 80 k-points): 40 s on 16 vCPUs (Intel Xeon)."]}}